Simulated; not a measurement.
{"fragment": "Mo(N(CH3)2)4", "formula": "MoC8H24N4", "covered_by": "C2H5*, 6 in the cell, or 3.4 a nm²", "face": "Mo(110)", "about": "Part of a network of reactions for the thermal atomic layer deposition of Mo on itself. The slab was cut from the crystal at rev-vdW-DF2's lattice (a = 3.149 Å), and is 6.7 Å thick, with its lowest 50% of atoms held. In rev-vdW-DF2's tests of this slab with Cl, CO and an adatom, a finer k-mesh than the energies' moved an energy of adsorption by up to 0.03 eV (1.5%), a wider cell (where the site was the same) by 0.02 eV (0.8%), and more held layers by 0.02 eV (0.9%), where the percentages are of those energies' mean size. ", "method": "Plane-wave PAW DFT in our DFT code. rev-vdW-DF2 made the structures and vibrations, from starts that learned potentials proposed, and r²SCAN+rVV10, optB88-vdW and RPBE are single points on those structures. optB88-vdW is close kin to rev-vdW-DF2, so their agreement shows little. RPBE has no dispersion, so it binds large fragments too weakly, to the slab and to each other. A star marks what is adsorbed. Energies are electronic, with no zero-point energy unless they say so. PET-MAD ran with D3 dispersion. The slab is Mo100, with its lowest 50 atoms held, in a cell of 1.75 nm² by 25 Å, with a dipole correction. Its k-mesh is 2×2 shifted for structures and 3×3 for energies, which are extrapolated from a Gaussian smearing of 0.2 eV. Each energy had a search for lower electronic states. rev-vdW-DF2's also tested for a magnet, and the other methods have spin only where it found one. In a bond or a structure the slab's atoms are marked (s) and the layer's (l), and z is from the slab's highest atom under the layer alone. Atoms count as bonded within 1.22 times the sum of their covalent radii plus 0.1 Å, and hollows of different stacking aren't told apart. Wavenumbers are with the slab held still, so by the reduced mass the stretch of a bond to one of its atoms is too low, by up to about half where that atom is much the lighter. The layer is held still too, so the stretch of a heavy atom's bond to one of its light atoms can be several times too low. The layer's copies are spectators, and whatever the equation names is added to them. Every structure has that same count, which stay whole on the slab but are arranged anew, and its energy is taken against the layer alone, as its own search arranged it, which needn't be the lowest way. What is added can squeeze the spectators into the rest of a small cell, which can cost more than on a wide face at this coverage. Only a metal atom that is added, bare or in a complex, may bond to spectators, and not if one of its ligands is their like. Any other bond to one counts as another species, and so as another step. Whether such a layer would form, or last at a process's temperature, isn't tested here.", "the_layer_alone_in_rev-vdW-DF2": {"copies_by_their_bonds": {"C to 1 Mo; C to 3 Mo; H to 1 Mo": 3, "C to 1 Mo; C to 3 Mo; H to 1 Mo (×2)": 2, "C to 1 Mo; C to 3 Mo; H to 1 Mo (×3)": 1}}, "known_errors": ["Against 9 binding energies of H, O and small molecules on Ru, Rh and Ir, derived from measurements, the mean absolute error was 0.33 eV (29% of the mean size) in rev-vdW-DF2, 0.49 (43%) in r²SCAN+rVV10, 0.33 (29%) in optB88-vdW and 0.29 (25%) in RPBE. In rev-vdW-DF2, all of them were too strong. RPBE's error is mostly that of NH₃ and two alkanes, which it binds too weakly or not at all. In rev-vdW-DF2, 7 differences between them of over 0.2 eV (0.61 on average) were 25% off, and 100% had the right sign. So rev-vdW-DF2 missed our pass mark (0.2 eV and 25%, with differences under 50% off and 85% right in sign). Trends between faces are barely tested. No measured case had a halogen, a precursor or a large ligand, or was on Mo or a compound.", "In all 26 whole reactions that were checked against tabulated enthalpies (of metal halides, carbonyls and RuO₄), all four methods put the way from the gaseous precursor to the film too far uphill, by a mean 1.6 to 1.9 eV a molecule (47% to 57% of the mean size). Their spread doesn't show this error, and how it's shared among the steps is unknown.", "That check is of clean faces. Among spectators only two values were checked, water's binding among O on Ru and CO's barrier to burning among O on Rh (with 0.44 of a layer, against the measured 0.5), and the mean absolute error was 0.18 eV (20% of the mean size) in rev-vdW-DF2, 0.33 (37%) in r²SCAN+rVV10, 0.18 (21%) in optB88-vdW and 0.27 (30%) in RPBE. These are too few for a pass.", "A lower arrangement may exist. A fragment that is no step's reactant has seldom had such a start.", "Of 161 random states and tops on covered faces, a search twice as long from another seed found one lower by over 0.1 eV for 29 (18%), by 1.12 eV at most, and only a higher one for 25. It found one for 1 of the 2 that had none.", "In 14 random cases with no spin in the narrower cells, VASP's r²SCAN+rVV10 gave the saddles' heights over their two ends within 0.008 eV of this program's on average (1.0% of their mean size), and 0.04 eV at worst."], "search": "The learned potential PET-MAD relaxed 56 starts, and then 48 changes to the lowest. The starts brought the free molecule down onto the layer or into a hole in it, or took its poses from the clean face, so a lower form may lie behind a barrier. Some were set aside, as it broke up (1 start). Another learned potential relaxed the lowest again. DFT relaxed 3 of the proposed structures.", "reaction": "Mo(N(CH3)2)4(g) → Mo(N(CH3)2)4*", "its_energy_eV": {"covered": {"rev-vdW-DF2": -2.35, "r²SCAN+rVV10": -2.66, "optB88-vdW": -2.62, "RPBE": 1.55, "range": "4.21 eV, 183% of their mean size (0.31 eV without RPBE)", "signs": "differ, but only by RPBE's"}, "clean": {"rev-vdW-DF2": -4.01, "r²SCAN+rVV10": -4.4, "optB88-vdW": -3.98, "RPBE": -0.48}}, "rise_from_the_clean_face_eV": {"rev-vdW-DF2": 1.66, "r²SCAN+rVV10": 1.74, "optB88-vdW": 1.35, "RPBE": 2.03, "range": "0.68 eV, 40% of their mean size (0.39 eV without RPBE)", "signs": "agree"}, "entrance": "PET-MAD pressed the molecule through the layer onto the slab and lifted it off in several ways, and DFT relaxed only the highest point of the lowest one or two, with the height of its centre held and springs that keep its bonds from stretching far, which can raise it. A point whose layer then moved by over 0.8 Å is passed over, so the easiest way in may be lower. It lay 5.3 Å from the slab, and at -0.11 eV against the free molecule in rev-vdW-DF2. So no clear barrier over the gas was seen, but the potential may hide one further in.", "in_rev-vdW-DF2": {"bonded": "Mo to 3 Mo; N to 1 Mo (×3)", "bonded_on_the_clean_face": "Mo to 4 Mo; N to 1 Mo (×3)", "bonds_to_the_slab_Å": {"Mo1–Mo(s)": [2.65, 2.85, 2.86], "N6–Mo(s)": [2.24], "N15–Mo(s)": [2.27], "N24–Mo(s)": [2.19]}, "own_bonds_Å": {"Mo1–N6": 2.08, "C2–N6": 1.47, "N6–C7": 1.48, "Mo1–N15": 2.08, "C11–N15": 1.48, "N15–C16": 1.47, "Mo1–N24": 2.19, "C20–N24": 1.46, "N24–C25": 1.46, "Mo1–N33": 2.07, "C29–N33": 1.46, "N33–C34": 1.45}, "bader_charge_e": -0.72, "bader_charges_e": {"Mo1": 1.32, "C2": 0.3, "N6": -1.09, "C7": 0.29, "C11": 0.3, "N15": -1.09, "C16": 0.3, "C20": 0.29, "N24": -1.07, "C25": 0.27, "C29": 0.33, "N33": -1.04, "C34": 0.35}, "work_function_eV": {"the_layer_alone": 3.22, "with_it": 2.97}, "wavenumbers_cm-1": "61 66 69 83 101 109 118 132 158 159 177 185 200 203 214 220 229 235 241 243 255 259 273 278 303 308 314 323 332 345 363 405 450 456 465 505 512 523 534 895 904 908 926 979 996 998 1019 1029 1039 1042 1054 1071 1083 1086 1096 1101 1104 1112 1124 1169 1176 1179 1201 1315 1333 1354 1359 1367 1370 1374 1383 1387 1390 1391 1398 1402 1407 1410 1412 1418 1425 1426 1434 1446 1449 1465 1471 2497 2551 2708 2797 2818 2828 2839 2848 2870 2874 2879 2888 2900 2914 2948 2948 2972 2977 3040 3044 3050 3061 3081 3107", "to_the_nearest_spectators_Å": ["H12–H(l) 1.83", "H8–H(l) 1.90", "H23–H(l) 1.94"], "structure_Å": "Mo1 0.00 0.00 2.36; C2 -0.73 2.94 2.85; H3 -1.72 2.58 2.58; H4 -0.61 3.96 2.40; H5 -0.65 3.05 3.95; N6 0.31 2.06 2.30; C7 1.57 2.44 2.98; H8 1.65 3.53 3.00; H9 2.44 2.05 2.42; H10 1.60 2.05 4.01; C11 -1.96 -1.97 3.22; H12 -2.86 -2.56 3.00; H13 -1.08 -2.60 3.03; H14 -1.96 -1.69 4.29; N15 -1.94 -0.76 2.37; C16 -3.07 0.06 2.82; H17 -4.02 -0.43 2.51; H18 -3.05 1.05 2.34; H19 -3.09 0.17 3.92; C20 1.72 -2.72 2.61; H21 2.43 -3.31 1.96; H22 2.10 -2.90 3.64; H23 0.72 -3.14 2.53; N24 1.75 -1.31 2.23; C25 3.07 -0.79 2.62; H26 3.31 -0.98 3.68; H27 3.88 -1.34 2.05; H28 3.15 0.28 2.42; C29 -0.72 0.66 5.26; H30 -1.45 1.22 4.67; H31 -1.29 -0.01 5.95; H32 -0.17 1.38 5.90; N33 0.19 -0.11 4.42; C34 1.06 -0.84 5.32; H35 0.47 -1.53 5.97; H36 1.79 -1.45 4.78; H37 1.61 -0.16 6.00; Mo(s) -1.54 -0.94 0.14; Mo(s) 1.16 -0.89 0.16; Mo(s) 0.32 1.69 0.10; H(l) -3.85 -3.66 1.92; H(l) 2.52 4.77 1.84; H(l) -0.82 -4.12 1.85"}, "doubts": ["Some of these results are doubtful; see the notes after them."], "notes_on_the_results": {"doubts": ["In rev-vdW-DF2 1 of 4 starts of Mo(N(CH3)2)4* on the clean face didn't stay as they were. The lowest of those became Mo(N(CH3)2)3* + N(CH3)2*, 0.15 eV above the given state, which may be short-lived."]}, "run_times": ["a search for a fragment's layers with the learned potential PET-MAD (233 atoms): 8,988 s on 16 vCPUs (AMD EPYC).", "anneals by molecular dynamics, and relaxations with a learned potential, and not DFT (142 atoms): 58 s on one shared H100.", "relaxations with a learned potential, and not DFT, 2 runs (142 to 179 atoms): 1 to 2 s each on one shared H100.", "rev-vdW-DF2 relaxation of a slab in our DFT code, 7 runs (142 to 179 atoms): 191 to 2,973 s each on 16 vCPUs (AMD EPYC, Intel Xeon).", "rev-vdW-DF2 single point on a slab in our DFT code, with a search for lower electronic states, 3 runs (142 atoms): 86 to 806 s each on 16 vCPUs (AMD EPYC, Intel Xeon).", "a search for a fragment's poses with the learned potential PET-MAD (137 atoms): 849 s on 16 vCPUs (AMD EPYC).", "a search for a fragment's poses among spectators with the learned potential PET-MAD (179 atoms): 2,939 s on 16 vCPUs (Intel Xeon).", "r²SCAN+rVV10 single point on a slab in our DFT code, with a search for lower electronic states, 4 runs (142 to 179 atoms): 381 to 828 s each on 16 vCPUs (AMD EPYC).", "optB88-vdW single point on a slab in our DFT code, with a search for lower electronic states, 4 runs (142 to 179 atoms): 124 to 193 s each on 16 vCPUs (AMD EPYC).", "RPBE single point on a slab in our DFT code, with a search for lower electronic states, 4 runs (142 to 179 atoms): 85 to 301 s each on 16 vCPUs (AMD EPYC, Intel Xeon).", "a run of our DFT code that needed more memory, 2 runs (142 to 179 atoms): 218 to 311 s each on 16 vCPUs (AMD EPYC).", "rev-vdW-DF2 single point on a slab in our DFT code, with a search for lower electronic states, 3 runs (142 to 179 atoms): 313 to 1,308 s each on 32 vCPUs (AMD EPYC).", "rev-vdW-DF2 force constants of an adsorbate by finite differences in our DFT code, 7 runs (179 atoms): 1,208 to 2,779 s each on 16 vCPUs (AMD EPYC, Intel Xeon).", "rev-vdW-DF2 relaxation with a molecule's height held in our DFT code, with the learned potential PET-MAD choosing the steps, 2 runs (179 atoms): 1,945 to 3,083 s each on 16 vCPUs (AMD EPYC)."]}